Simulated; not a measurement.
{"formula": "FrAmW2O8", "space_group": "P-1", "property": "Bader charges", "method": {"name": "r²SCAN+U (U = 3 eV on W), with Bader's analysis of the density", "program": "our DFT code", "known_error": "In our tests on over 100 crystals, our DFT code's and VASP's mean charges of an element differed by 0.01 e in the median, and by about 0.3 e at most, in perchlorates, where our DFT code's match a calculation with all the electrons."}, "notes": ["Sites are numbered by element in the order of the structure's list, and are given only where an element's atoms differ by 0.05 e or more.", "A Bader charge is not an oxidation state: in a salt it's usually smaller, and in an alloy it also counts how the atoms share the space.", "Our own script averages the atoms' charges, and gives any maximum of the density on a bond between two like atoms of a non-metal or metalloid to those atoms.", "The values leave out spin–orbit coupling.", "The remaining notes are on the crystal's structure and ground state.", "Nearly all the compounds of Am and Fr from which the hull is built are copies of like elements' compounds, so a missing competing phase is likelier than usual.", "A partly filled 5f shell has several states in r²SCAN, and a calculation can end in one that is up to 0.1 eV per atom above the lowest, with another gap and another ranking of the magnetic orders. An order of the 5f electrons can distort a crystal far more here than it really does: in our tests it strained a cubic one by 3.5%. In our tests against measurement, r²SCAN bound trivalent americium too weakly, by about 0.8 eV for each Am atom, and tetravalent by 0.4. So it can make americium divalent where it really isn't.", "The ground state's moments on americium are the spins alone, without the orbital moments that spin–orbit coupling brings. In trivalent americium, the usual kind, the orbital moment cancels the spin, so americium may really have no moment.", "r²SCAN puts the filled 5f levels of americium too high and the empty ones too low, so the real gap may be much wider than r²SCAN's, as it was by 1.5 to 2 eV in our tests of three dioxides.", "With spin–orbit coupling a gap in r²SCAN+U is usually too narrow, so it needn't be nearer the real one than the gap without.", "r²SCAN+U can choose the wrong magnetic order, or give one to a crystal that really has none."], "caution": "The crystal's structure or ground state is in some doubt; see the notes after the results.", "structure": {"cell": {"a": 7.63, "b": 7.681, "c": 7.814, "alpha": 62.73, "beta": 89.45, "gamma": 62.63}, "sites": [["Fr", "2i", 0.2019, 0.2456, 0.3102], ["Am", "2i", 0.2408, 0.741, 0.2892], ["W", "2i", 0.3039, 0.7243, 0.8171], ["W", "2i", 0.3098, 0.2224, 0.8111], ["O", "2i", 0.0571, 0.2964, 0.7182], ["O", "2i", 0.0616, 0.8705, 0.8657], ["O", "2i", 0.229, 0.7853, 0.5684], ["O", "2i", 0.2504, 0.4289, 0.8816], ["O", "2i", 0.3708, 0.9723, 0.0799], ["O", "2i", 0.3795, 0.9283, 0.7594], ["O", "2i", 0.3878, 0.3564, 0.5835], ["O", "2i", 0.4115, 0.5369, 0.1211]], "relaxed_in": "r²SCAN+U (U = 3 eV on W)", "starting_structure": "a guess, made by putting other elements into another crystal's structure, with its cell estimated from like compounds, by learned potentials and a fit to DFT's volumes"}, "values": {"mean_charges_e": {"Fr": 0.91, "Am": 2.24, "W": 3.13, "O": -1.17}, "charges_of_unlike_sites_e": {"O1": -1.13, "O2": -1.16, "O3": -1.15, "O4": -1.12, "O5": -1.25, "O6": -1.13, "O7": -1.2, "O8": -1.27}, "mean_basin_volumes_Å3": {"Fr": 31.7, "Am": 17.7, "W": 9.1, "O": 13.4}}, "ground_state": {"method": "r²SCAN+U", "program": "our DFT code", "energy_above_hull_meV_per_atom": 15, "magnetic_order": "ferromagnetic", "kind_of_order_is_decided_in_this_method": false}, "notes_on_the_results": {"notes": ["The remaining notes are on the crystal's structure and ground state.", "The crystal's relaxation began in space group C2/c with 24 atoms in the primitive cell, and didn't keep that symmetry.", "The magnetic order is undecided, since the lowest states are too close to rank with confidence.", "The gap depends on the order: in r²SCAN+U and on the same k-points, another state, with opposed spins and no net moment, has a gap that is 0.15 eV wider."]}, "run_times": {"this_property": ["Our DFT code, r²SCAN+U single point with Bader charges (48 atoms, 64 k-points, spin-polarised): 9.4 min on 16 vCPUs (Intel Xeon)."]}}